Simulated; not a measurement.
{"formula": "PbTaF7", "space_group": "P2_1/m", "property": "Seebeck coefficient against doping and temperature", "of": {"carriers": "electrons"}, "method": {"name": "Boltzmann equation at a constant relaxation time, on r²SCAN's bands with spin–orbit coupling", "program": "The DFT code and BoltzTraP2 26.3.1", "known_error": "In our only tests with gaps over 1 eV in r²SCAN, on three oxides and TiCoSb, whose gaps reach 2.2 eV, it fell short of all 14 measured coefficients, typically by a third."}, "notes": ["BoltzTraP2 interpolated the bands from 236 k-points that symmetry leaves distinct, and misses further points near the edges by about 1 meV.", "Each mass is that of one parabolic band with as many electrons and the same conductivity or Seebeck coefficient.", "The values without an axis are for grains of all orientations side by side. In so low a symmetry the axes are the conductivity's principal ones, which are found anew at each doping and temperature.", "While one sign of carrier conducts, the coefficient depends on how the relaxation time changes with energy, and not on its length. The second set of values has scattering in proportion to the density of states, which in doped crystals missed measurements by more, nearly always falling short, and sometimes had the wrong sign.", "The highest power factor is sought among the dopings of 10¹⁷ to 10²¹ per cm³ that give the coefficient the carriers' own sign, and leave the Fermi level within 0.5 eV of the gap.", "Doping only moves the Fermi level in the static crystal's bands, which is crude at 10²¹ per cm³. Phonon drag and polarons are left out, and whether the crystal can be so doped or so heated isn't calculated.", "The remaining notes are on the crystal's structure and ground state.", "The gap of a halide in r²SCAN is typically 25 to 35% too narrow, by our tests.", "With spin–orbit coupling a gap in r²SCAN is usually too narrow, so it needn't be nearer the real one than the gap without."], "structure": {"cell": {"a": 4.9, "b": 7.32, "c": 6.79, "beta": 93.92}, "sites": [["Pb", "2e", 0.0147, 0.25, 0.3187], ["Ta", "2e", 0.4639, 0.25, 0.7841], ["F", "2e", 0.1614, 0.25, 0.9488], ["F", "2e", 0.5937, 0.25, 0.5118], ["F", "2e", 0.6381, 0.25, 0.0543], ["F", "4f", 0.1969, 0.0774, 0.6403], ["F", "4f", 0.3264, 0.5303, 0.2097]], "relaxed_in": "r²SCAN", "starting_structure": "a calculated one from the Materials Project"}, "values": {"net_doping_per_cm3": [1e+18, 1e+19, 1e+20, 1e+21], "seebeck_coefficient_microvolt_per_K": {"300 K": [-622, -425, -233, -78], "600 K": [-708, -510, -313, -128], "900 K": [-751, -553, -355, -162]}, "seebeck_coefficient_with_scattering_by_density_of_states_microvolt_per_K": {"300 K": [-562, -365, -177, -31], "600 K": [-649, -451, -255, -73], "900 K": [-698, -500, -302, -110]}, "seebeck_coefficient_by_axis_microvolt_per_K": {"best conducting": {"300 K": [-621, -424, -232, -77], "600 K": [-705, -506, -310, -122], "900 K": [-744, -545, -347, -152]}, "second": {"300 K": [-607, -409, -217, -84], "600 K": [-724, -525, -328, -139], "900 K": [-768, -569, -372, -179]}, "third": {"300 K": [-642, -444, -252, -72], "600 K": [-700, -502, -307, -131], "900 K": [-751, -552, -355, -165]}}, "conductivity_over_relaxation_time_1e18_per_ohm_m_s": {"300 K": [0.011, 0.11, 1.1, 8.7], "600 K": [0.0084, 0.084, 0.82, 6.8], "900 K": [0.0061, 0.061, 0.6, 5.1]}, "conductivity_over_relaxation_time_by_axis_1e18_per_ohm_m_s": {"best conducting": {"300 K": [0.019, 0.19, 1.8, 15], "600 K": [0.014, 0.14, 1.4, 11], "900 K": [0.01, 0.1, 1.0, 8.3]}, "second": {"300 K": [0.0072, 0.071, 0.68, 6.7], "600 K": [0.0059, 0.059, 0.58, 5.2], "900 K": [0.0046, 0.046, 0.46, 4.1]}, "third": {"300 K": [0.0066, 0.066, 0.66, 4.7], "600 K": [0.005, 0.05, 0.49, 3.8], "900 K": [0.0036, 0.036, 0.35, 3.0]}}, "fermi_level_above_the_conduction_band_bottom_eV": {"300 K": [-0.12, -0.06, 0.0, 0.11], "600 K": [-0.31, -0.19, -0.07, 0.08], "900 K": [-0.52, -0.34, -0.16, 0.04]}, "conductivity_mass_in_electron_masses": {"300 K": [2.6, 2.6, 2.7, 3.2], "600 K": [3.4, 3.4, 3.4, 4.1], "900 K": [4.6, 4.6, 4.7, 5.5]}, "seebeck_mass_in_electron_masses": {"300 K": [2.7, 2.7, 2.7, 2.7], "600 K": [2.6, 2.6, 2.6, 2.5], "900 K": [2.5, 2.5, 2.4, 2.3]}, "highest_power_factor_over_relaxation_time_1e10_W_per_m_K2_s": {"300 K": 6.9, "600 K": 12, "900 K": 14}, "doping_at_that_power_factor_per_cm3": {"300 K": 3e+20, "600 K": 5e+20, "900 K": 7e+20}, "seebeck_coefficient_at_that_power_factor_microvolt_per_K": {"300 K": -146, "600 K": -175, "900 K": -190}, "gap_of_these_bands_eV": 5.27}, "ground_state": {"method": "r²SCAN", "program": "dft", "energy_above_hull_meV_per_atom": 0, "magnetic_order": "none"}, "notes_on_the_results": {"notes": ["The bands have a gap of 5.27 eV, against a gap of 5.67 eV without spin–orbit coupling.", "Within 0.3 eV of their bottom, the conduction bands have minima at the zone-boundary point k = (0.5, 0, −0.5) (one valley). Here k is in the reciprocal axes of the conventional cell. Valleys with a barrier of under 15 meV between them count as one."]}, "run_times": {"this_property": ["r²SCAN+SOC single point with band energies, 3 runs (18 atoms, 40 k-points): from 15 s (bands at 14 k-points) to 62 s (bands at 204 k-points) on 16 vCPUs (AMD EPYC), summing to 99 s.", "BoltzTraP2, band interpolation and Boltzmann transport (18 atoms, 15 bands, 236 irreducible k-points): 8 s on 4 vCPUs (AMD EPYC).", "BoltzTraP2, band interpolation and search for valleys (18 atoms, 15 bands, 236 irreducible k-points): 3 s on 4 vCPUs (Intel Xeon).", "Together these used 27 vCPU-minutes."]}}